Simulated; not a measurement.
{"formula": "Mg5(BO3)3F", "space_group": "Pnma", "property": "large polarons", "method": {"name": "r²SCAN, by Fröhlich's model and Feynman's solution of it, from the band masses, the Born charges and the vibrations at Γ", "program": "dft", "known_error": "In our tests on six simple semiconductors and halides, the electrons' coupling lay within 20% of the value that follows from measurements in five (listed by Devreese, arXiv:cond-mat/0004497) and was half of it in CuCl (whose measured phonon we took from memory), and holes, edges of d or f bands and compounds of Pb, Bi or Po weren't tested."}, "notes": ["Masses are in electron masses, at the polar phonons' energy from each band edge, and α is the Fröhlich coupling. The model leaves out short-range forces, which can trap a carrier whatever its α.", "Here k is in the reciprocal vectors of the cell that is given.", "The remaining notes are on the crystal's structure and ground state.", "The gap in r²SCAN is typically 20 to 30% too narrow, by our tests."], "values": {"electron_frohlich_coupling": 2.07, "electron_polaron_binding_meV": 181, "electron_polaron_mass_m_e": 0.72, "hole_frohlich_coupling": 7.12, "hole_polaron_binding_meV": null, "hole_polaron_mass_m_e": null, "mean_longitudinal_polar_phonon_meV": 85}, "structure": {"cell": {"a": 10.046, "b": 14.822, "c": 4.528}, "sites": [["Mg", "4c", 0.0808, 0.25, 0.0027], ["Mg", "8d", 0.1312, 0.0571, 0.4996], ["Mg", "8d", 0.1515, 0.6487, 0.4891], ["B", "4c", 0.2223, 0.25, 0.4538], ["B", "8d", 0.0743, 0.576, 0.0354], ["O", "4c", 0.2537, 0.25, 0.7486], ["O", "8d", 0.0079, 0.1352, 0.8112], ["O", "8d", 0.0542, 0.5546, 0.7431], ["O", "8d", 0.1845, 0.5455, 0.194], ["O", "8d", 0.2007, 0.171, 0.2975], ["F", "4c", 0.4427, 0.25, 0.1849]], "relaxed_in": "r²SCAN", "starting_structure": "a calculated one from the Materials Project"}, "ground_state": {"method": "r²SCAN", "program": "dft", "energy_above_hull_meV_per_atom": 0, "magnetic_order": "none"}, "notes_on_the_results": {"notes": ["ε∞ is 2.66 and ε₀ is 6.88, and 1/ε∞ − 1/ε₀, as a mean over directions, is 0.230. The longitudinal polar modes that screen most lie between 56 and 170 meV. One mean stands for them only roughly.", "Electrons, at Γ: the conductivity mass is 0.48, and α uses ⟨√m⟩² = 0.48. Summed over the polar modes, α is 2.07, and with a mean phonon of 85 meV the length √(ħ/2mω) is 9.7 Å. The polaron is bound by 181 meV, and its mass is 0.72.", "Holes, at a point near k = (0, 0, 0.44): the conductivity mass is 6.3, and α uses ⟨√m⟩² = 5.6. Summed over the polar modes, α is 7.12, and with a mean phonon of 85 meV the length √(ħ/2mω) is 2.8 Å. The polaron is bound by 703 meV, and its mass is 120. With the band's anisotropy, the coupling adds to the polaron's mass, to first order, as α = 8.13 would in a round band. The polaron's binding and mass count as no value, since so strongly coupled a carrier may well trap itself and hop, which a large polaron's model doesn't describe.", "Each band within 0.12 eV of an edge is calculated out to 0.4 Å⁻¹ from it, and interpolated smoothly between the calculated directions. The conductivity mass is from the carriers' mean squared speed in those bands, by Boltzmann's weights. Their kT is set to two fifths of the phonons' energy, so that a parabolic band's current would be carried at that energy.", "For the coupling and the range of masses, a band is taken as a parabola in each direction, which understates α and the polaron's mass where it flattens further out. Where it doesn't reach the phonons' energy, the parabola is fitted where it comes nearest to that, and is rough. In the coupling, a split-off band counts by its Boltzmann factor at 300 K, or is left out if it's over 0.04 eV away and flat in some direction. A polaron's mass is the conductivity mass times the factor that Feynman's whole solution gives for the ellipsoid that best fits its band."]}, "run_times": {"this_property": ["r²SCAN DFPT Γ-point phonons, permittivity and Born charges with their ground state (72 atoms, 16 k-points, further k-points of its own for the field's response): 5.1 min on 16 vCPUs (AMD EPYC).", "r²SCAN single point with band energies, 3 runs (72 atoms, 16 k-points): from 15 s (bands at 1 k-point) to 83 s (bands at 106 k-points) on 16 vCPUs (Intel Xeon), summing to 2.3 min.", "Together these used 2.0 vCPU-hours."]}}